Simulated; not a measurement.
{"material": "amorphous Ti₀.₆Y₀.₄O₁.₈ on SiGe", "family": "amorphous insulators on silicon, germanium and other cubic channels", "design": {"channel": "SiGe", "host": "Ti", "guest": "Y", "share": 0.4, "nitrogen": 0}, "what": "one periodic stack of amorphous Ti₀.₆Y₀.₄O₁.₈ and SiGe(001), with two interfaces", "formula": "Ti24Y16Ge44O88Si44", "method": "A stack is periodic, with two abrupt interfaces on SiGe(001), and has no native oxide, interlayer, hydrogen or fixed charge. The insulator has just enough extra anions to take the electrons of the faces' cut bonds. The channel is an unstrained, ordered cell of eight atoms, and not a random alloy. The insulator was melted and quenched between the faces by the learned potential PET-MAD, with every mass set to 25 u, under restraints that keep the channel whole, its back bonds free of anions, the anions apart and the film unpolarised. Then r²SCAN relaxed it for up to about eight steps at one k-point, with the channel's inner planes held, and lined up the two sides by the potentials at their atoms. The insulator's edges are medians over 6 cells of the glass alone, which PET-MAD quenched and r²SCAN relaxed. They are from PBE0 with 1/ε∞ of exact exchange, in one snapshot of PET-MAD's zero-point and 300 K vibrations. The channel's edges are HSE06's at r²SCAN's lattice, with the valence edge raised as spin–orbit coupling raises r²SCAN's. The code is our DFT code, but for the channel's lattice and spin–orbit shift and the glass's ε∞, which are VASP's.", "check_against_measurements": {"summary": "This method failed its check, against internal photoemission from one group on 12 channels and photoemission from seven groups on silicon. Between channels, a change in the insulator's conduction edge over the channel's valence edge was 0.68 eV off (root mean square), where 0.5 was allowed and predicting no change gives 0.70. A change of insulator was 0.69 eV off for electrons, against 0.64, and 0.87 for holes, against 0.92. Without silica, both were about twice as far off as predicting no change. Against internal photoemission, the conduction edges of insulators other than silica lay 0.5 eV too low on silicon, on average, and 0.5 eV too high on germanium. Barriers for holes were 0.7 eV too high on average, and Al₂O₃'s and HfO₂'s on silicon 0.9 to 2.3 eV too high. Nine of the alloy channels weren't compared, SiGe among them. The channel's gap, which the barrier for electrons subtracts, is unchecked, as are the density, the permittivity and the bonds.", "properties": {}}, "caveats": ["The potential feels no long-range field, and it sets where the ions near the interface end up, and so the interface's dipole. Melting eight pairs again in r²SCAN moved their mean barriers by up to 0.7 eV, and the standard errors leave that out.", "A stack has a gap if r²SCAN gives it over 0.3 eV at its one k-point. The others are averaged in, and the mean is unsound if they are the majority.", "By our own rule, a cell is partly crystallised if its cations' strongest Bragg peak is over half a perfect crystal's. Glassy ones have 0.15 to 0.4 of it, and some lie between.", "The hybrid's gaps of these glasses can miss those of real films by about 2 eV either way. Silica's is 9.9 eV against a measured 8.9 (Afanas'ev and Stesmans, 2000)."], "this_stack": {"electron_barrier_ev": 0.78, "hole_barrier_ev": 3.425, "r2scan_gap_at_one_k_point_ev": 0.635}, "mean_of_all_stacks": {"electron_barrier_ev": 1.137, "hole_barrier_ev": 3.067, "percent_with_a_gap": 80.0}, "partly_crystallised": false, "strongest_bragg_peak_of_the_cations": 0.226, "mean_atom_of_the_channel_faces": {"bonds_to_insulator_anions": 2.062, "bonds_to_insulator_cations": 0.0, "bonds_along_the_face": 0.0, "share_with_under_four_bonds": 0.0}, "largest_force_left_ev_angstrom": 0.111, "quench_ps": 13.8, "structure_from_learned_potential": {"lattice_angstrom": [[11.106, 0.0, 0.0], [0.0, 11.106, 0.0], [0.0, 0.0, 31.204]], "sites_fractional": [["Si", 0.9827, 0.9659, 0.4498], ["Ge", 0.2412, 0.2799, 0.445], ["Si", 0.0206, 0.5253, 0.4436], ["Ge", 0.2204, 0.7358, 0.4414], ["Si", 0.525, 0.0348, 0.4509], ["Ge", 0.7495, 0.2256, 0.4457], ["Si", 0.4722, 0.4634, 0.4527], ["Ge", 0.76, 0.7709, 0.446], ["Si", 0.1184, 0.3896, 0.396], ["Ge", 0.3735, 0.1296, 0.4061], ["Si", 0.1114, 0.8747, 0.3983], ["Ge", 0.3843, 0.6209, 0.4061], ["Si", 0.6185, 0.3698, 0.4055], ["Ge", 0.8889, 0.1141, 0.4016], ["Si", 0.6146, 0.8844, 0.404], ["Ge", 0.8734, 0.6268, 0.4018], ["Si", 0.0029, 0.2492, 0.3565], ["Ge", 0.2472, 0.0026, 0.3585], ["Si", 0.9973, 0.7464, 0.3549], ["Ge", 0.2542, 0.5083, 0.3555], ["Si", 0.5004, 0.2482, 0.358], ["Ge", 0.7472, 0.9994, 0.3572], ["Si", 0.5025, 0.7503, 0.359], ["Ge", 0.7423, 0.498, 0.359], ["Si", 0.1223, 0.125, 0.3114], ["Ge", 0.3778, 0.375, 0.3114], ["Si", 0.1223, 0.625, 0.3114], ["Ge", 0.3778, 0.875, 0.3114], ["Si", 0.6223, 0.125, 0.3114], ["Ge", 0.8778, 0.375, 0.3114], ["Si", 0.6223, 0.625, 0.3114], ["Ge", 0.8778, 0.875, 0.3114], ["Si", 0.0027, 0.0, 0.2669], ["Ge", 0.2472, 0.25, 0.2669], ["Si", 0.0027, 0.5, 0.2669], ["Ge", 0.2472, 0.75, 0.2669], ["Si", 0.5027, 0.0, 0.2669], ["Ge", 0.7472, 0.25, 0.2669], ["Si", 0.5027, 0.5, 0.2669], ["Ge", 0.7472, 0.75, 0.2669], ["Si", 0.1223, 0.375, 0.2224], ["Ge", 0.3778, 0.125, 0.2224], ["Si", 0.1223, 0.875, 0.2224], ["Ge", 0.3778, 0.625, 0.2224], ["Si", 0.6223, 0.375, 0.2224], ["Ge", 0.8778, 0.125, 0.2224], ["Si", 0.6223, 0.875, 0.2224], ["Ge", 0.8778, 0.625, 0.2224], ["Si", 0.0027, 0.25, 0.178], ["Ge", 0.2472, 0.0, 0.178], ["Si", 0.0027, 0.75, 0.178], ["Ge", 0.2472, 0.5, 0.178], ["Si", 0.5027, 0.25, 0.178], ["Ge", 0.7472, 0.0, 0.178], ["Si", 0.5027, 0.75, 0.178], ["Ge", 0.7472, 0.5, 0.178], ["Si", 0.1223, 0.125, 0.1335], ["Ge", 0.3778, 0.375, 0.1335], ["Si", 0.1223, 0.625, 0.1335], ["Ge", 0.3778, 0.875, 0.1335], ["Si", 0.6223, 0.125, 0.1335], ["Ge", 0.8778, 0.375, 0.1335], ["Si", 0.6223, 0.625, 0.1335], ["Ge", 0.8778, 0.875, 0.1335], ["Si", 0.0057, 0.0031, 0.0866], ["Ge", 0.2407, 0.2564, 0.087], ["Si", 0.0089, 0.4954, 0.0895], ["Ge", 0.2435, 0.7566, 0.0879], ["Si", 0.5014, 0.0, 0.0911], ["Ge", 0.7519, 0.2465, 0.09], ["Si", 0.5038, 0.501, 0.0883], ["Ge", 0.7496, 0.7452, 0.0889], ["Si", 0.108, 0.3701, 0.0396], ["Ge", 0.3785, 0.1265, 0.0473], ["Si", 0.1213, 0.8819, 0.0386], ["Ge", 0.3808, 0.6336, 0.0463], ["Si", 0.6253, 0.3682, 0.0461], ["Ge", 0.893, 0.1413, 0.0429], ["Si", 0.6176, 0.8709, 0.0485], ["Ge", 0.8881, 0.6227, 0.0458], ["Si", 0.9419, 0.2643, 0.9767], ["Ge", 0.2723, 0.0019, 0.9951], ["Si", 0.0268, 0.723, 0.9987], ["Ge", 0.2413, 0.5158, 0.004], ["Si", 0.5324, 0.2123, 0.0054], ["Ge", 0.7433, 0.0065, 0.0103], ["Si", 0.4786, 0.7797, 0.0009], ["Ge", 0.7653, 0.4839, 0.0037], ["O", 0.1787, 0.1949, 0.744], ["Y", 0.1205, 0.6538, 0.6642], ["O", 0.4829, 0.7068, 0.7396], ["O", 0.4571, 0.5519, 0.8832], ["O", 0.7104, 0.0963, 0.8903], ["O", 0.7812, 0.8556, 0.7543], ["O", 0.582, 0.793, 0.8747], ["Ti", 0.5005, 0.3017, 0.6871], ["Y", 0.5154, 0.458, 0.9381], ["O", 0.1437, 0.6408, 0.9825], ["Ti", 0.9606, 0.3743, 0.6224], ["O", 0.3883, 0.0836, 0.7563], ["Ti", 0.0504, 0.5556, 0.7718], ["O", 0.1451, 0.0748, 0.577], ["Y", 0.2985, 0.6954, 0.7728], ["O", 0.9264, 0.669, 0.6656], ["Y", 0.1459, 0.1732, 0.9021], ["O", 0.7064, 0.6806, 0.7062], ["Ti", 0.4403, 0.7884, 0.6901], ["Ti", 0.366, 0.7592, 0.6035], ["Y", 0.7301, 0.739, 0.927], ["O", 0.6493, 0.6062, 0.575], ["O", 0.2422, 0.8127, 0.492], ["Ti", 0.4569, 0.1851, 0.9044], ["O", 0.0844, 0.4707, 0.6436], ["Ti", 0.098, 0.7023, 0.9107], ["O", 0.4837, 0.7467, 0.4769], ["O", 0.1502, 0.1088, 0.8307], ["O", 0.8374, 0.3053, 0.8728], ["O", 0.9166, 0.5127, 0.8134], ["O", 0.9559, 0.69, 0.7548], ["O", 0.6329, 0.125, 0.4647], ["Ti", 0.3414, 0.2378, 0.7552], ["O", 0.7938, 0.0946, 0.7291], ["O", 0.864, 0.1599, 0.9522], ["O", 0.4895, 0.0255, 0.8827], ["Ti", 0.399, 0.8385, 0.509], ["O", 0.5526, 0.9155, 0.7037], ["Ti", 0.8486, 0.0282, 0.9164], ["O", 0.2034, 0.8609, 0.787], ["O", 0.162, 0.5608, 0.7245], ["O", 0.8176, 0.4371, 0.6296], ["O", 0.5321, 0.7429, 0.9544], ["O", 0.4082, 0.1106, 0.6178], ["O", 0.6798, 0.5524, 0.9624], ["O", 0.9344, 0.2063, 0.7938], ["O", 0.0369, 0.3874, 0.7614], ["O", 0.1692, 0.5785, 0.8095], ["Y", 0.8508, 0.7325, 0.8231], ["Y", 0.6858, 0.5705, 0.6418], ["Ti", 0.8554, 0.7517, 0.7071], ["O", 0.1341, 0.2563, 0.4871], ["O", 0.9234, 0.9292, 0.8148], ["O", 0.9683, 0.8896, 0.5746], ["Y", 0.6011, 0.0791, 0.7487], ["O", 0.2823, 0.3215, 0.8003], ["Ti", 0.7074, 0.2411, 0.8523], ["O", 0.8716, 0.8787, 0.4626], ["O", 0.2629, 0.8865, 0.5743], ["O", 0.478, 0.6898, 0.6462], ["O", 0.9716, 0.4567, 0.4857], ["O", 0.656, 0.6675, 0.7981], ["O", 0.6998, 0.354, 0.8053], ["O", 0.4608, 0.7442, 0.5559], ["O", 0.0973, 0.3355, 0.8533], ["Ti", 0.8877, 0.0462, 0.7757], ["O", 0.4433, 0.5415, 0.7997], ["O", 0.0163, 0.7392, 0.8627], ["Y", 0.2118, 0.985, 0.7347], ["O", 0.34, 0.4772, 0.9628], ["O", 0.7877, 0.9274, 0.9618], ["O", 0.3922, 0.9016, 0.6418], ["O", 0.2783, 0.7901, 0.7054], ["Ti", 0.8272, 0.9381, 0.6095], ["O", 0.5396, 0.5114, 0.4953], ["Y", 0.2758, 0.4574, 0.854], ["O", 0.7802, 0.8885, 0.8772], ["Y", 0.1012, 0.9121, 0.8431], ["O", 0.8623, 0.8936, 0.6653], ["O", 0.2794, 0.0631, 0.942], ["O", 0.6994, 0.0977, 0.813], ["Y", 0.9467, 0.0805, 0.6794], ["O", 0.518, 0.289, 0.7457], ["O", 0.5708, 0.4458, 0.6826], ["Ti", 0.9875, 0.3079, 0.5096], ["O", 0.7191, 0.7143, 0.497], ["O", 0.0634, 0.2822, 0.9498], ["O", 0.0534, 0.9975, 0.494], ["O", 0.2464, 0.6643, 0.612], ["O", 0.8093, 0.6182, 0.8826], ["O", 0.3803, 0.7481, 0.8375], ["Y", 0.6072, 0.4896, 0.7569], ["O", 0.9651, 0.7421, 0.9514], ["Ti", 0.59, 0.6483, 0.5243], ["Y", 0.4069, 0.8509, 0.9053], ["O", 0.0146, 0.0093, 0.7407], ["O", 0.4808, 0.2597, 0.9593], ["O", 0.3366, 0.3109, 0.6967], ["O", 0.0047, 0.0241, 0.8993], ["O", 0.328, 0.2647, 0.8879], ["O", 0.7977, 0.4408, 0.7382], ["O", 0.4578, 0.9883, 0.4941], ["O", 0.6488, 0.9568, 0.6124], ["Ti", 0.6299, 0.794, 0.7576], ["O", 0.625, 0.1067, 0.9918], ["O", 0.1287, 0.5463, 0.8987], ["O", 0.8686, 0.3933, 0.9719], ["O", 0.5738, 0.1529, 0.6777], ["O", 0.5673, 0.2928, 0.8827], ["O", 0.1147, 0.6264, 0.4603], ["Ti", 0.6437, 0.9641, 0.8544], ["O", 0.1721, 0.0238, 0.6636], ["O", 0.8638, 0.084, 0.6152], ["O", 0.3606, 0.3761, 0.4661], ["O", 0.5829, 0.9096, 0.7965], ["O", 0.3776, 0.8779, 0.9828], ["O", 0.9878, 0.3263, 0.5666], ["Ti", 0.5295, 0.0162, 0.6438], ["Y", 0.1375, 0.3619, 0.7003], ["Ti", 0.1075, 0.2449, 0.8037], ["O", 0.2111, 0.8173, 0.9022], ["Ti", 0.2646, 0.0241, 0.6157], ["O", 0.9952, 0.2655, 0.6665], ["Y", 0.9406, 0.4667, 0.8841], ["Ti", 0.5075, 0.6528, 0.8398], ["O", 0.8424, 0.2455, 0.4918], ["Ti", 0.859, 0.3743, 0.7828], ["Ti", 0.1017, 0.9433, 0.5478]]}, "structure_after_r2scan": {"lattice_angstrom": [[11.106, 0.0, 0.0], [0.0, 11.106, 0.0], [0.0, 0.0, 31.204]], "sites_fractional": [["Si", 0.9859, 0.9644, 0.4479], ["Ge", 0.2415, 0.281, 0.444], ["Si", 0.0218, 0.5235, 0.4411], ["Ge", 0.2234, 0.7287, 0.4369], ["Si", 0.5279, 0.0367, 0.4472], ["Ge", 0.7516, 0.2277, 0.4442], ["Si", 0.4731, 0.4634, 0.4497], ["Ge", 0.7636, 0.7718, 0.4445], ["Si", 0.1189, 0.3865, 0.395], ["Ge", 0.3722, 0.1309, 0.4054], ["Si", 0.1139, 0.8715, 0.3972], ["Ge", 0.3872, 0.619, 0.4037], ["Si", 0.6207, 0.3693, 0.4047], ["Ge", 0.8911, 0.1156, 0.4014], ["Si", 0.6178, 0.8827, 0.4033], ["Ge", 0.8734, 0.6269, 0.401], ["Si", 0.0028, 0.2487, 0.3555], ["Ge", 0.2478, 0.0021, 0.3576], ["Si", 0.9966, 0.7462, 0.354], ["Ge", 0.2538, 0.5065, 0.3545], ["Si", 0.5001, 0.2487, 0.3573], ["Ge", 0.7488, 0.9992, 0.3567], ["Si", 0.5039, 0.7508, 0.3577], ["Ge", 0.7426, 0.4977, 0.3579], ["Si", 0.1223, 0.125, 0.3114], ["Ge", 0.3778, 0.375, 0.3114], ["Si", 0.1223, 0.625, 0.3114], ["Ge", 0.3778, 0.875, 0.3114], ["Si", 0.6223, 0.125, 0.3114], ["Ge", 0.8778, 0.375, 0.3114], ["Si", 0.6223, 0.625, 0.3114], ["Ge", 0.8778, 0.875, 0.3114], ["Si", 0.0027, 0.0, 0.2669], ["Ge", 0.2472, 0.25, 0.2669], ["Si", 0.0027, 0.5, 0.2669], ["Ge", 0.2472, 0.75, 0.2669], ["Si", 0.5027, 0.0, 0.2669], ["Ge", 0.7472, 0.25, 0.2669], ["Si", 0.5027, 0.5, 0.2669], ["Ge", 0.7472, 0.75, 0.2669], ["Si", 0.1223, 0.375, 0.2224], ["Ge", 0.3778, 0.125, 0.2224], ["Si", 0.1223, 0.875, 0.2224], ["Ge", 0.3778, 0.625, 0.2224], ["Si", 0.6223, 0.375, 0.2224], ["Ge", 0.8778, 0.125, 0.2224], ["Si", 0.6223, 0.875, 0.2224], ["Ge", 0.8778, 0.625, 0.2224], ["Si", 0.0027, 0.25, 0.178], ["Ge", 0.2472, 0.0, 0.178], ["Si", 0.0027, 0.75, 0.178], ["Ge", 0.2472, 0.5, 0.178], ["Si", 0.5027, 0.25, 0.178], ["Ge", 0.7472, 0.0, 0.178], ["Si", 0.5027, 0.75, 0.178], ["Ge", 0.7472, 0.5, 0.178], ["Si", 0.1223, 0.125, 0.1335], ["Ge", 0.3778, 0.375, 0.1335], ["Si", 0.1223, 0.625, 0.1335], ["Ge", 0.3778, 0.875, 0.1335], ["Si", 0.6223, 0.125, 0.1335], ["Ge", 0.8778, 0.375, 0.1335], ["Si", 0.6223, 0.625, 0.1335], ["Ge", 0.8778, 0.875, 0.1335], ["Si", 0.0046, 0.0036, 0.0863], ["Ge", 0.2391, 0.2574, 0.0868], ["Si", 0.0092, 0.4941, 0.0882], ["Ge", 0.2449, 0.755, 0.0877], ["Si", 0.5009, 0.9988, 0.0912], ["Ge", 0.7521, 0.245, 0.0897], ["Si", 0.5023, 0.5009, 0.0885], ["Ge", 0.7494, 0.7446, 0.0888], ["Si", 0.1042, 0.3653, 0.0367], ["Ge", 0.3769, 0.1244, 0.0475], ["Si", 0.1203, 0.8795, 0.0383], ["Ge", 0.3779, 0.6283, 0.0447], ["Si", 0.6216, 0.3655, 0.0461], ["Ge", 0.8863, 0.1344, 0.0408], ["Si", 0.6147, 0.8675, 0.048], ["Ge", 0.8841, 0.6199, 0.0443], ["Si", 0.943, 0.2604, 0.9766], ["Ge", 0.2756, 0.9956, 0.9951], ["Si", 0.0239, 0.7218, 0.9984], ["Ge", 0.2382, 0.5115, 0.0017], ["Si", 0.53, 0.2086, 0.0053], ["Ge", 0.736, 0.0015, 0.0086], ["Si", 0.4775, 0.774, 0.0012], ["Ge", 0.7607, 0.4772, 0.0029], ["O", 0.1757, 0.1863, 0.7434], ["Y", 0.1442, 0.6517, 0.6644], ["O", 0.4905, 0.7193, 0.7362], ["O", 0.456, 0.5307, 0.879], ["O", 0.7169, 0.0832, 0.8888], ["O", 0.7829, 0.8639, 0.7528], ["O", 0.5812, 0.774, 0.8738], ["Ti", 0.4963, 0.3027, 0.6868], ["Y", 0.5085, 0.4506, 0.9381], ["O", 0.139, 0.638, 0.9814], ["Ti", 0.9609, 0.385, 0.6223], ["O", 0.3874, 0.0776, 0.7538], ["Ti", 0.0492, 0.5491, 0.774], ["O", 0.1333, 0.0841, 0.5774], ["Y", 0.3018, 0.6844, 0.7704], ["O", 0.9666, 0.7073, 0.67], ["Y", 0.1391, 0.1628, 0.902], ["O", 0.7211, 0.6844, 0.7023], ["Ti", 0.4428, 0.7969, 0.6862], ["Ti", 0.3635, 0.7671, 0.5986], ["Y", 0.7283, 0.7281, 0.9277], ["O", 0.6425, 0.606, 0.5729], ["O", 0.2562, 0.8058, 0.486], ["Ti", 0.4461, 0.1708, 0.907], ["O", 0.0892, 0.472, 0.6441], ["Ti", 0.0962, 0.6942, 0.9115], ["O", 0.4998, 0.7458, 0.4711], ["O", 0.1545, 0.0974, 0.8307], ["O", 0.8367, 0.2921, 0.8677], ["O", 0.9198, 0.5002, 0.8172], ["O", 0.9493, 0.6807, 0.759], ["O", 0.6357, 0.1256, 0.4621], ["Ti", 0.3385, 0.2316, 0.7545], ["O", 0.7926, 0.0962, 0.7287], ["O", 0.8771, 0.1462, 0.9502], ["O", 0.491, 0.0117, 0.8836], ["Ti", 0.4094, 0.8358, 0.5018], ["O", 0.5442, 0.932, 0.696], ["Ti", 0.8525, 0.0153, 0.9159], ["O", 0.2051, 0.8509, 0.7842], ["O", 0.1638, 0.5566, 0.7263], ["O", 0.8256, 0.4639, 0.6307], ["O", 0.5302, 0.7326, 0.9547], ["O", 0.3918, 0.1177, 0.618], ["O", 0.6744, 0.5432, 0.9609], ["O", 0.9405, 0.1896, 0.7921], ["O", 0.0393, 0.3802, 0.7633], ["O", 0.1724, 0.5726, 0.8101], ["Y", 0.8542, 0.7166, 0.8264], ["Y", 0.6714, 0.5761, 0.6399], ["Ti", 0.864, 0.7627, 0.7079], ["O", 0.1327, 0.2608, 0.4865], ["O", 0.93, 0.9177, 0.8135], ["O", 0.9493, 0.9041, 0.573], ["Y", 0.6018, 0.0757, 0.7457], ["O", 0.2816, 0.3131, 0.8003], ["Ti", 0.6998, 0.2274, 0.8521], ["O", 0.8736, 0.8801, 0.4615], ["O", 0.2388, 0.8865, 0.5752], ["O", 0.4845, 0.7, 0.6425], ["O", 0.9687, 0.4588, 0.4836], ["O", 0.6636, 0.6568, 0.7968], ["O", 0.6949, 0.3389, 0.8046], ["O", 0.4613, 0.7517, 0.5513], ["O", 0.095, 0.3221, 0.8534], ["Ti", 0.8896, 0.0275, 0.773], ["O", 0.4508, 0.5427, 0.7933], ["O", 0.0195, 0.7332, 0.8629], ["Y", 0.2108, 0.9776, 0.7327], ["O", 0.3283, 0.4784, 0.9567], ["O", 0.7812, 0.9196, 0.9604], ["O", 0.3836, 0.9046, 0.6377], ["O", 0.2812, 0.785, 0.7026], ["Ti", 0.8112, 0.9523, 0.6079], ["O", 0.5398, 0.5117, 0.4927], ["Y", 0.2645, 0.4456, 0.8571], ["O", 0.7779, 0.8743, 0.8752], ["Y", 0.1083, 0.8996, 0.8422], ["O", 0.8439, 0.9025, 0.6624], ["O", 0.2815, 0.0611, 0.9419], ["O", 0.6852, 0.0885, 0.8127], ["Y", 0.9381, 0.0856, 0.6778], ["O", 0.5167, 0.282, 0.7447], ["O", 0.5708, 0.4456, 0.6836], ["Ti", 0.9869, 0.3131, 0.5091], ["O", 0.7261, 0.7094, 0.4955], ["O", 0.0499, 0.2925, 0.9423], ["O", 0.0571, 0.9959, 0.4924], ["O", 0.2595, 0.6581, 0.6082], ["O", 0.8165, 0.6049, 0.8861], ["O", 0.3775, 0.7349, 0.8371], ["Y", 0.6152, 0.4702, 0.7579], ["O", 0.9634, 0.7426, 0.9508], ["Ti", 0.5929, 0.6478, 0.5209], ["Y", 0.4092, 0.8352, 0.9052], ["O", 0.0101, 0.9919, 0.7361], ["O", 0.4699, 0.2564, 0.9601], ["O", 0.3323, 0.3098, 0.6972], ["O", 0.0085, 0.0076, 0.8977], ["O", 0.3229, 0.2524, 0.8875], ["O", 0.8064, 0.4303, 0.7422], ["O", 0.4613, 0.9894, 0.4904], ["O", 0.6346, 0.9681, 0.607], ["Ti", 0.6369, 0.7819, 0.7586], ["O", 0.6233, 0.1067, 0.9882], ["O", 0.1227, 0.5373, 0.8985], ["O", 0.8564, 0.3817, 0.9693], ["O", 0.5724, 0.1608, 0.6738], ["O", 0.5623, 0.2726, 0.8841], ["O", 0.1213, 0.6193, 0.4576], ["Ti", 0.6425, 0.9545, 0.8538], ["O", 0.1633, 0.0229, 0.6632], ["O", 0.8499, 0.0982, 0.6151], ["O", 0.3602, 0.3789, 0.4638], ["O", 0.5836, 0.8956, 0.7958], ["O", 0.3787, 0.8724, 0.9812], ["O", 0.9855, 0.3373, 0.5666], ["Ti", 0.52, 0.0251, 0.6408], ["Y", 0.1332, 0.3594, 0.7008], ["Ti", 0.1086, 0.232, 0.8032], ["O", 0.2137, 0.8047, 0.9023], ["Ti", 0.2524, 0.0266, 0.615], ["O", 0.9891, 0.2711, 0.6657], ["Y", 0.9404, 0.4443, 0.8907], ["Ti", 0.5055, 0.6407, 0.8386], ["O", 0.8448, 0.2468, 0.4908], ["Ti", 0.8635, 0.3618, 0.7875], ["Ti", 0.0875, 0.9525, 0.5489]]}, "definitions": "The barrier for holes is the channel's valence edge less the insulator's, and that for electrons is the insulator's conduction edge less the channel's. By our own rule, the glass's valence edge passes over one filled level for every 20 anions, which in oxides usually puts it 0.2 to 0.7 eV under the highest, and with nitrogen can put it further. Its conduction edge passes over up to as many empty levels that are spread over fewer than ten atoms.", "run_times": ["r²SCAN and HSE06 on the channel's crystal in our DFT code (8 atoms): 40 s on 16 vCPUs (AMD EPYC).", "melt, quench and vibrations of the glass with PET-MAD, 6 runs (98 atoms): 1,936 to 2,183 s each on 4 vCPUs (AMD EPYC).", "r²SCAN relaxation of the glass in our DFT code, 6 runs (98 atoms): 217 to 572 s each on 16 vCPUs (AMD EPYC, Intel Xeon).", "levels of the glass in our DFT code, once with HSE06 and twice with dielectric-dependent PBE0, 6 runs (98 atoms): 278 to 451 s each on 16 vCPUs (AMD EPYC).", "melt and quench of the insulator on the channel with PET-MAD, 10 runs (216 atoms): 794 to 1,405 s each on 16 vCPUs (AMD EPYC).", "r²SCAN relaxation of the stack in our DFT code, 10 runs (216 atoms): 167 to 406 s each on 16 vCPUs (AMD EPYC, Intel Xeon)."]}